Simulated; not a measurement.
{"material": "amorphous Ti₉₂La₈ oxide", "nominal_atomic_percent": {"La": 2.7, "O": 66.22, "Ti": 31.08}, "how_its_cells_were_made": "The learned potential PET-MAD-S 1.6 cooled 6 melts of about 100 atoms (starting temperature 2800 to 3300 K) at 61 to 73 K/ps, with its pressure corrected to DFT's, to 45% of their starting temperature, and then to 300 K in a few ps. VASP, in r²SCAN+rVV10 without spin, then relaxed each glass's atoms and volume at 0 K. Springs kept the hot anions from pairing. So fast a quench leaves more disorder than a real glass has, and the composition may really crystallise or unmix.", "cell": "Number 3 of 6. One cell's values scatter about the glass's.", "atoms_in_the_cell": {"La": 2, "O": 67, "Ti": 32}, "structure": {"method": "A learned potential's quench, last relaxed in r²SCAN+rVV10 by our DFT code.", "cubic_cell_side_angstrom": 10.524, "positions_angstrom": {"La": [[7.46, 8.68, 9.45], [8.36, 7.63, 4.97]], "O": [[9.42, 4.63, 7.77], [6.14, 0.04, 0.14], [2.24, 8.47, 2.76], [8.25, 7.23, 0.72], [9.78, 9.33, 6.28], [7.56, 4.5, 0.65], [6.84, 3.83, 8.36], [7.78, 0.1, 7.87], [2.1, 9.25, 8.13], [5.14, 8.73, 1.92], [8.77, 2.01, 2.23], [9.79, 5.33, 5.25], [4.11, 9.04, 4.23], [1.51, 0.33, 10.21], [1.09, 3.56, 6.28], [0.67, 7.51, 4.7], [9.74, 4.42, 2.6], [1.75, 5.09, 8.48], [8.17, 1.87, 9.99], [5.99, 2.43, 1.13], [3.49, 3.19, 1.08], [2.71, 1.86, 4.97], [4.48, 4.22, 9.23], [4.83, 3.99, 5.95], [5.92, 1.65, 7.6], [8.44, 9.96, 0.86], [0.77, 7.3, 9.97], [2.72, 5.61, 5.43], [6.54, 9.27, 5.12], [9.23, 2.09, 7.31], [10.04, 5.21, 10.38], [4.27, 10.43, 6.57], [2.47, 5.51, 0.59], [3.69, 0.76, 1.42], [0.31, 8.77, 1.34], [0.98, 0.93, 2.4], [3.92, 10.52, 9.17], [9.59, 6.79, 2.78], [4.7, 0.82, 3.77], [5.06, 8.39, 9.78], [1.91, 6.14, 2.83], [3.36, 2.41, 7.55], [3.83, 6.94, 8.09], [4.51, 6.59, 3.62], [1.3, 3.93, 3.79], [6.99, 5.99, 6.22], [1.12, 3.19, 1.44], [2.84, 7.99, 6.04], [9.6, 9.45, 3.49], [5.32, 5.91, 1.04], [7.79, 3.62, 5.42], [6.22, 3.05, 3.63], [6.97, 5.76, 3.51], [0.77, 7.07, 7.29], [6.6, 6.23, 9.15], [1.6, 9.99, 4.81], [2.07, 2.5, 9.65], [3.76, 3.75, 3.42], [2.76, 8.58, 0.28], [7.26, 8.27, 2.96], [0.96, 0.81, 7.4], [6.95, 0.56, 2.86], [5.97, 8.84, 7.52], [7.37, 1.0, 5.46], [8.86, 6.97, 8.24], [9.93, 9.65, 8.98], [9.73, 2.37, 4.56]], "Ti": [[2.44, 0.98, 8.46], [3.0, 7.42, 4.2], [4.22, 8.77, 8.17], [4.95, 3.2, 7.59], [5.82, 9.7, 3.46], [2.49, 6.31, 7.11], [0.2, 5.68, 3.77], [7.69, 2.07, 8.32], [7.42, 1.1, 1.01], [5.86, 6.9, 2.46], [8.94, 8.58, 1.88], [9.75, 0.17, 7.48], [6.07, 4.92, 10.25], [2.45, 4.35, 2.24], [4.52, 9.76, 0.39], [2.12, 1.62, 0.9], [2.74, 4.24, 9.8], [6.26, 10.45, 6.6], [9.88, 3.6, 6.16], [1.8, 7.38, 1.17], [10.43, 6.01, 8.74], [7.7, 5.53, 7.79], [3.42, 0.12, 4.97], [0.8, 9.71, 3.06], [8.94, 5.5, 1.23], [2.67, 3.58, 5.18], [4.78, 2.31, 2.42], [1.01, 8.58, 6.09], [10.37, 2.6, 2.81], [7.78, 2.01, 4.1], [1.06, 9.12, 9.63], [6.4, 4.54, 4.82]]}}, "density": {"method": "The volume that VASP's r²SCAN+rVV10 gave after the learned potential's quench.", "known_error": "It was 4% from the measured density (root mean square) in 45 oxide glasses and dense films.", "g_per_cm3": 4.11}, "thermal_conductivity": {"method": "Calculated by the harmonic theory of Allen and Feldman, in r²SCAN+rVV10 without spin, by our plane-wave PAW DFT code. That relaxed the cell's atoms again at its volume, to 0.003 eV/Å, and found its force constants by perturbation theory, at 500 eV and Γ. They were interpolated to 4×4×4 wavevectors, with the long-ranged forces of the Born charges. A mode's diffusivity sums its couplings to the others by the heat flux, and we gave that sum's delta function a Gaussian's standard deviation of 1.2 meV, which is four spacings of the lower half of the modes. The modes have Bose–Einstein statistics, and the structure is frozen at every temperature. Anharmonicity, the long free paths of sound waves, any electrons' heat and a film's interfaces are left out.", "known_error": "It usually reads low, and it failed its check on films. For about 55 bulk oxide glasses at room temperature, it gave a median 0.8 of the measured value, and 0.65 to 1.1 for eight in ten. About a quarter of those were measured as diffusivities, which we multiplied by our own heat capacities. For 19 oxide and nitride films the median was 0.8 too, but that range was 0.5 to 1.6, and it predicted the changes between one laboratory's films no better than assuming none. In–Zn and In–Ga–Zn oxides read 0.45 to 0.75, and no oxide of Hf or Zr could be checked. Other temperatures are nearly unchecked, and the cold values can be much lower still, as Si₃N₄'s was at 100 K.", "at_300_k_w_per_m_k": 1.12, "along_x_y_and_z_at_300_k_w_per_m_k": [1.09, 1.16, 1.12], "by_temperature_w_per_m_k": {"100 K": 0.499, "150 K": 0.737, "200 K": 0.911, "250 K": 1.04, "300 K": 1.12, "400 K": 1.23, "500 K": 1.3, "600 K": 1.33}}, "dielectric_response": {"method": "Perturbation theory in r²SCAN+rVV10 by our DFT code, on a shifted 2×2×2 mesh, with the ions' part from the harmonic modes at Γ. One soft mode can dominate that part in a cell.", "known_error": "These weren't themselves checked against measurements. In 356 oxide cells both constants were a median 2% above those of a method in VASP, whose static constant erred by about 25% against measured oxides. That one was 1.6 to 1.8 times too high for five of nine films with much La or Zr, and only 0.4 to 0.6 of the four highest measured constants, those of Nb₂O₅, SrTa₂O₆, LaLuO₃ and a bismuth borate.", "electronic_dielectric_constant": 5.47, "static_dielectric_constant": 27.6, "mean_born_charges_e": {"La": 4.54, "O": -2.62, "Ti": 5.2}}, "run_times": ["r²SCAN+rVV10 relaxation, perturbation theory with a field and Allen–Feldman sums in our DFT code (101 atoms): 521 s on 16 vCPUs (AMD EPYC)."]}